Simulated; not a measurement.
{"formula": "LiTi2O4", "space_group": "P2/m", "property": "magnetic moments under pressure", "method": {"name": "r²SCAN+U (U = 1.4 eV on Ti), from cells of slightly less and more volume with the shape and atoms relaxed, at 0 K", "program": "dft", "known_error": "In our tests of r²SCAN on three strongly magnetic metals, the net moment's fall with pressure was within 12% of the measured one in two of them, but three times too small in YFe₂, and in 29 crystals whose d ln m/d ln V was 1 or more, another meta-GGA found no magnetic order in half, and typically differed by a factor of two in the rest."}, "notes": ["The remaining notes are on the crystal's structure and ground state.", "The crystal's structure is within 0.1 Å of space group C2/m.", "r²SCAN+U can choose the wrong magnetic order, or give one to a crystal that really has none.", "A U can give moments to a compound with one d electron that really has none, as it does the metal SrVO₃, and VO₂, whose ions really pair.", "With a U, an order of the d orbitals can distort a crystal far more than it really does."], "caution": "Some of these results are doubtful; see the notes after them.", "values": {"log_moment_slope_with_log_volume": 1.02, "hydrostatic_bulk_modulus_GPa": 129}, "structure": {"cell": {"a": 5.99, "b": 5.915, "c": 8.477, "beta": 90.53}, "sites": [["Li", "2m", 0.2448, 0, 0.3725], ["Li", "2n", 0.2529, 0.5, 0.1234], ["Ti", "1a", 0, 0, 0], ["Ti", "1d", 0.5, 0, 0], ["Ti", "1f", 0, 0.5, 0.5], ["Ti", "1h", 0.5, 0.5, 0.5], ["Ti", "4o", 0.2533, 0.2521, 0.7505], ["O", "2m", 0.0269, 0, 0.7656], ["O", "2m", 0.4809, 0, 0.767], ["O", "2n", 0.0235, 0.5, 0.7335], ["O", "2n", 0.4762, 0.5, 0.7391], ["O", "4o", 0.2452, 0.2748, 0.5146], ["O", "4o", 0.2582, 0.2298, 0.9821]], "relaxed_in": "r²SCAN+U (U = 1.4 eV on Ti)", "starting_structure": "a measured one from the Crystallography Open Database"}, "ground_state": {"method": "r²SCAN+U", "program": "dft", "energy_above_hull_meV_per_atom": 2, "magnetic_order": "ferrimagnetic", "kind_of_order_is_decided_in_this_method": false}, "notes_on_the_results": {"notes": ["With 2% less and more volume (steps of 0.02 in ln V), and the shape and atoms relaxed, in the same magnetic order, the pressure changes by +2.69 and −2.48 GPa, which is a bulk modulus of 129 GPa. Each 1% of volume changes a by 0.38%, b by 0.33% and c by 0.29%, and the angles too.", "The integral of the spin density's size, which is 0.14 μB per atom, changes by −2.02% when squeezed and by +2.07% when stretched, so d ln m/d ln V is 1.02. The net moment changes by −0.008 and +0.008 μB per formula unit.", "Its elastic constants didn't settle whether the structure is mechanically stable, and these results are for it with its symmetry kept.", "The remaining notes are on the crystal's structure and ground state.", "The crystal's relaxation began in space group Fd-3m with 14 atoms in the primitive cell, and didn't keep that symmetry.", "The magnetic order is undecided, since the runs disagree on how the lowest states rank.", "Against the structure on which the magnetic orders were first compared, the lowest one's relaxation strains the crystal by up to 2.0% and shifts atoms by up to 0.08 Å.", "The crystal comes out as a metal with its U, which suits insulators: a U favours moments, and an order of charges or orbitals that would open a gap can be missed."]}, "run_times": {"this_property": ["r²SCAN+U relaxation in a fixed cell, 7 runs (28 atoms, 294 k-points, spin-polarised): from 67 s (1 step) to 3.5 min (6 steps) on 16 vCPUs (AMD EPYC), summing to 16 min."]}}